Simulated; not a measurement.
{"formula": "Rb2LiRh3F12", "space_group": "R-3m", "property": "orbital make-up of the electronic states", "method": {"name": "r²SCAN, with Löwdin's projections of the states", "program": "our DFT code", "known_error": "In our tests on 61 crystals, our DFT code and VASP agreed within 0.05 eV on a centre and 1 point on a share nine times in ten, but another choice of orbitals often changes a share by 10 to 60% of itself, and typically moves a centre by 0.1 eV, or by 0.3 for an early metal's d and 0.7 for a metal's p."}, "notes": ["Our DFT code projects the states on free atoms' orbitals, made orthogonal by Löwdin's method, and our own script averages over energy, so counts and shares are approximate.", "A shell's centre is the mean energy of the middle 80% of its filled states, over all its element's atoms, and its marks are the means around their 10% and 90% points. Its count includes its share of the bonds, so a formally empty shell has one too.", "What a shell has below the lowest energy that is counted, as in the 2s bands of N, O and F, is left out, so its count can be short.", "Energies are from the valence-band top, and states are counted down to −12 eV, or −17 for Rb 4p. A shell may have gaps between its marks, so its centre is a mean and needn't be a level. Weight in a distant band can pull a mark far out, and the centre too.", "The shares of the highest filled and the lowest empty state are means over any states that are degenerate with them. Those within 0.3 eV can differ, since a flatter band nearby can outweigh that state.", "The rest of the states lies in shells that aren't named, such as most elements' outer s, or in no orbital, as between the atoms. Most metals' empty p shells aren't projected on, so their neighbours' counts and shares take in part of that weight.", "These states are calculated without spin–orbit coupling, which would split Rb 4p.", "The remaining notes are on the crystal's structure and ground state.", "In our tests on compounds of Rh, Ir, Pd, Pt or Au with oxygen or a halogen, the gap in r²SCAN was typically 30 to 50% narrower than HSE06's, which may itself be too wide."], "structure": {"cell": {"a": 7.197, "c": 18.016}, "sites": [["Rb", "6c", 0, 0, 0.3606], ["Li", "3a", 0, 0, 0], ["Rh", "9d", 0.5, 0, 0.5], ["F", "18h", 0.1352, 0.8648, 0.9398], ["F", "18h", 0.1377, 0.8623, 0.1937]], "relaxed_in": "r²SCAN", "starting_structure": "a calculated one from the Alexandria database"}, "values": {"filled_shells": {"Rb 4p": {"electrons_per_atom": 6.0, "centre_eV": -9.45, "lower_mark_eV": -9.5, "upper_mark_eV": -9.3}, "Rh 4d": {"electrons_per_atom": 7.1, "centre_eV": -2.04, "lower_mark_eV": -6.6, "upper_mark_eV": -0.1}, "F 2p": {"electrons_per_atom": 5.6, "centre_eV": -4.35, "lower_mark_eV": -6.7, "upper_mark_eV": -2.0}}, "shares_within_0.3_eV_of_the_valence_band_top_percent": {"Rh 4d": 69, "F 2p": 29, "the rest": 2}, "shares_within_0.3_eV_of_the_conduction_band_bottom_percent": {"Rh 4d": 72, "F 2p": 22, "the rest": 7}, "shares_of_the_highest_filled_state_percent": {"Rh 4d": 71, "F 2p": 27, "the rest": 2}, "shares_of_the_lowest_empty_state_percent": {"Rh 4d": 73, "F 2p": 21, "the rest": 7}}, "ground_state": {"method": "r²SCAN", "program": "our DFT code", "energy_above_hull_meV_per_atom": 17, "magnetic_order": "none"}, "notes_on_the_results": {"notes": ["The highest energy at which Rb 4p holds most of the states is −9.31 eV, and the next band begins 1.40 eV above that."]}, "run_times": {"this_property": ["Our DFT code, r²SCAN single point with density of states (18 atoms, 5×5×5 k-mesh, 10×10×10 k-mesh for the density of states): 28 s on 16 vCPUs (Intel Xeon)."]}}